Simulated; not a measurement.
{"material": "amorphous Ta₇₇La₂₃ oxide", "family": "optical oxide films and glasses", "design": {"base": "Ta", "second": "La", "second_percent": 23, "third": null, "third_percent": 0, "fourth": null, "fourth_percent": 0}, "nominal_atomic_percent": {"La": 7.03, "O": 69.42, "Ta": 23.55}, "method": "One cell of this glass, which learned potentials quenched from the melt and DFT then relaxed. One cell's values scatter about the glass's. Springs kept the hot anions from pairing. So fast a quench leaves more disorder than a real glass has, and the composition may really crystallise or unmix. VASP then calculated the cells in r²SCAN+rVV10 at one k-point, without spin. A learned potential proposes how the ions follow a strain or a field, and directions in which it slides are pinned. That can leave one cell's modulus a fifth too high. The moduli are Voigt's averages, an upper bound. Neighbours are counted within 1.32 times the cation's usual distance to its three nearest anions, and their means are over the cations. The mean bond length averages each kind of bond's median. The formation energy is from the elements' crystals and molecules, with no correction. The electrons' responses are plain r²SCAN's. The spectrum is of independent electrons on a finer mesh, with the empty bands raised by HSE06's shift. Tauc's line is fitted where α is 30,000 to 200,000 per cm, and no gap is given where it ends well below the cells' lowest transitions. The index is at 633 nm, from ε∞ in a finite field, with that spectrum's dispersion.", "check_against_measurements": {"summary": "Against measurements on dense films and bulk glasses of oxides and oxynitrides, this method's mean error, and its root-mean-square error in a change, were: density 1% low and 5% (45 cases); Young's modulus 18% low and 21% (29 cases); index 1% high and 3% (34 cases); dielectric constant κ 3% low and 37% (76 cases); Tauc gap 13% low and 23% (31 cases, and 1 with no value). Over amorphous materials of all sorts, they were 1% high and 2% for 50 bond lengths, and 1% high and 13% for 53 coordination numbers. No formation energy or thermal conductivity was compared.", "properties": {"density": {"bar": "met", "least_change_taken_as_resolved": "12%"}, "Young's modulus": {"bar": "missed, with an error in a change of 21% (23% among films), against a bar of 11% and 64% for predicting no change", "least_change_taken_as_resolved": "26%"}, "refractive index": {"bar": "missed, with an error in a change of 4.1% among films, against a bar of 3.5% and 19% for predicting no change", "least_change_taken_as_resolved": "7%"}, "dielectric constant κ": {"bar": "missed, with an error in a change of 37% (45% among films), against a bar of 15% and 90% for predicting no change", "least_change_taken_as_resolved": "57%"}, "Tauc gap": {"bar": "missed, with an error in a change of 23%, against a bar of 9% and 39% for predicting no change", "least_change_taken_as_resolved": "26%"}, "mean bond length": {"bar": "missed, with an error in a change of 2.7% among films, against a bar of 2% and 22% for predicting no change", "least_change_taken_as_resolved": "4%"}, "mean coordination number": {"bar": "missed, with an error in a change of 13% (15% among films), against a bar of 10% and 69% for predicting no change", "least_change_taken_as_resolved": "17%"}}}, "atoms_in_the_cell": {"La": 7, "O": 68, "Ta": 23}, "density_g_per_cm3": 7.293, "youngs_modulus_gpa": 65.185, "mean_coordination": 5.9, "mean_bond_length_angstrom": 2.112, "formation_energy_ev_per_atom": -3.184, "bulk_modulus_gpa": 59.934, "shear_modulus_gpa": 24.715, "failures": [], "structure_from_the_learned_potential": {"cubic_cell_side_angstrom": 11.271, "positions_angstrom": {"La": [[6.956, 3.886, 8.919], [0.055, 3.592, 10.365], [0.025, 0.486, 5.28], [7.878, 9.831, 1.349], [2.81, 3.068, 7.867], [3.465, 9.001, 2.665], [5.739, 1.949, 1.574]], "O": [[2.752, 5.557, 9.955], [7.969, 6.344, 1.281], [0.519, 6.175, 6.459], [8.358, 4.726, 4.156], [7.952, 9.784, 3.734], [10.146, 10.564, 1.291], [0.486, 3.642, 7.843], [2.958, 8.129, 8.562], [4.835, 6.806, 10.471], [7.45, 10.724, 5.906], [2.147, 1.238, 6.46], [4.795, 1.945, 8.311], [3.04, 4.037, 1.23], [7.094, 3.098, 6.736], [7.422, 8.0, 6.052], [9.364, 10.878, 9.769], [10.188, 8.466, 10.516], [6.437, 2.083, 10.438], [3.089, 5.798, 6.901], [9.93, 8.007, 1.79], [4.889, 4.741, 8.585], [5.227, 9.126, 4.259], [10.536, 3.905, 5.274], [3.63, 2.065, 3.095], [1.38, 2.134, 4.194], [9.201, 2.556, 10.084], [9.915, 9.971, 6.713], [4.172, 1.418, 11.157], [0.888, 10.792, 10.867], [1.858, 2.18, 9.894], [1.667, 8.431, 10.971], [6.07, 5.212, 5.784], [9.952, 5.043, 8.85], [6.473, 10.675, 10.362], [5.209, 10.436, 8.223], [3.113, 6.857, 1.521], [6.789, 6.524, 3.618], [10.611, 5.736, 11.179], [5.645, 5.216, 1.02], [9.871, 1.68, 3.738], [6.874, 1.718, 4.754], [5.874, 3.803, 3.28], [5.878, 8.267, 1.381], [7.931, 0.849, 0.87], [9.303, 7.405, 4.597], [2.865, 7.613, 4.63], [0.562, 6.479, 3.896], [9.542, 1.486, 6.564], [7.387, 1.047, 8.393], [2.534, 4.673, 4.024], [8.465, 3.646, 2.025], [7.408, 8.288, 10.44], [7.93, 9.485, 8.104], [4.2, 2.938, 5.672], [7.691, 5.782, 10.081], [1.383, 1.995, 1.291], [9.725, 7.559, 8.321], [5.932, 11.143, 2.531], [2.269, 10.839, 4.261], [0.145, 3.904, 2.539], [0.524, 9.714, 8.429], [3.256, 10.919, 9.736], [5.545, 7.563, 8.203], [0.98, 8.851, 2.336], [2.978, 10.859, 1.344], [4.769, 0.311, 5.292], [8.734, 5.417, 6.675], [10.541, 9.573, 4.372]], "Ta": [[2.271, 0.804, 0.129], [2.049, 9.44, 9.5], [10.619, 4.835, 6.921], [6.122, 10.655, 4.335], [8.76, 9.187, 5.354], [6.47, 6.982, 0.228], [9.892, 9.416, 8.601], [3.67, 5.598, 0.412], [9.854, 3.454, 3.475], [8.193, 1.038, 10.308], [3.981, 6.395, 8.515], [10.853, 7.963, 3.386], [5.069, 0.661, 9.557], [2.029, 3.197, 2.768], [7.219, 5.075, 2.49], [6.371, 9.15, 8.909], [2.07, 6.118, 5.152], [7.776, 1.273, 6.564], [7.629, 6.241, 5.367], [9.471, 6.506, 9.996], [3.102, 1.088, 4.829], [11.265, 9.293, 0.69], [5.88, 3.391, 5.172]]}}, "structure_relaxed_by_dft": {"cubic_cell_side_angstrom": 11.231, "positions_angstrom": {"La": [[7.022, 3.874, 8.866], [0.073, 3.635, 10.339], [0.049, 0.451, 5.273], [7.898, 9.782, 1.357], [2.807, 3.089, 7.829], [3.47, 8.966, 2.655], [5.709, 1.922, 1.581]], "O": [[2.721, 5.517, 9.902], [7.95, 6.358, 1.269], [0.489, 6.261, 6.461], [8.266, 4.69, 4.168], [7.909, 9.755, 3.722], [10.192, 10.573, 1.288], [0.501, 3.761, 7.866], [2.987, 8.087, 8.506], [4.77, 6.834, 10.443], [7.447, 10.693, 5.889], [2.109, 1.247, 6.447], [4.773, 1.93, 8.26], [3.073, 3.99, 1.233], [7.084, 3.102, 6.67], [7.336, 8.003, 6.003], [9.338, 10.839, 9.72], [10.164, 8.47, 10.48], [6.428, 2.068, 10.404], [3.061, 5.718, 6.886], [9.889, 8.001, 1.756], [4.908, 4.706, 8.612], [5.186, 9.067, 4.289], [10.497, 3.977, 5.299], [3.621, 2.018, 3.095], [1.376, 2.096, 4.173], [9.196, 2.55, 10.087], [9.911, 9.943, 6.682], [4.169, 1.387, 11.115], [0.886, 10.752, 10.734], [1.857, 2.186, 9.839], [1.694, 8.405, 10.922], [5.977, 5.212, 5.762], [9.786, 5.0, 8.862], [6.479, 10.595, 10.314], [5.233, 10.381, 8.158], [3.091, 6.809, 1.549], [6.737, 6.515, 3.584], [10.587, 5.766, 11.145], [5.627, 5.211, 1.0], [9.799, 1.699, 3.786], [6.829, 1.692, 4.711], [5.833, 3.796, 3.225], [5.867, 8.301, 1.326], [7.903, 0.833, 0.895], [9.244, 7.365, 4.585], [2.804, 7.597, 4.636], [0.515, 6.389, 3.874], [9.53, 1.496, 6.578], [7.355, 1.046, 8.372], [2.514, 4.638, 4.018], [8.477, 3.668, 2.012], [7.479, 8.215, 10.381], [7.949, 9.397, 8.042], [4.187, 2.902, 5.639], [7.592, 5.744, 10.076], [1.364, 2.002, 1.259], [9.739, 7.494, 8.322], [5.846, 11.069, 2.528], [2.292, 10.762, 4.268], [0.151, 3.898, 2.541], [0.558, 9.648, 8.328], [3.285, 10.875, 9.675], [5.567, 7.486, 8.166], [0.985, 8.778, 2.341], [2.885, 10.795, 1.322], [4.755, 0.277, 5.354], [8.648, 5.444, 6.676], [10.494, 9.526, 4.34]], "Ta": [[2.256, 0.811, 0.089], [2.07, 9.406, 9.428], [10.548, 4.919, 6.945], [6.088, 10.601, 4.335], [8.734, 9.156, 5.347], [6.435, 6.963, 0.205], [9.893, 9.377, 8.576], [3.644, 5.574, 0.405], [9.821, 3.471, 3.508], [8.179, 1.036, 10.292], [3.977, 6.348, 8.48], [10.801, 7.902, 3.367], [5.086, 0.648, 9.496], [2.016, 3.185, 2.755], [7.196, 5.061, 2.461], [6.379, 9.09, 8.859], [2.026, 6.09, 5.147], [7.76, 1.277, 6.534], [7.536, 6.239, 5.352], [9.377, 6.517, 10.012], [3.111, 1.071, 4.83], [0.053, 9.27, 0.684], [5.859, 3.387, 5.12]]}}, "run_times": ["melt and quench on the learned potential PET-MAD-S 1.6 (with VASP's single points, to correct its pressure), 6 runs (98 atoms): 5,559 to 6,025 s each on 4 vCPUs (AMD EPYC).", "r²SCAN+rVV10 relaxation in VASP, 6 runs (98 atoms): 1,122 to 6,409 s each on 16 vCPUs (AMD EPYC).", "r²SCAN response to a field in VASP, 4 runs (98 atoms): 1,746 to 3,825 s each on 16 vCPUs (AMD EPYC, Intel Xeon).", "r²SCAN+rVV10 force constants in VASP, 4 runs (98 atoms): 890 to 1,407 s each on 16 vCPUs (AMD EPYC, Intel Xeon).", "r²SCAN+rVV10 elastic constants in VASP, 6 runs (98 atoms): 1,095 to 2,349 s each on 16 vCPUs (AMD EPYC, Intel Xeon).", "HSE06 levels in VASP, 4 runs (98 atoms): 413 to 500 s each on 16 vCPUs (AMD EPYC).", "r²SCAN optical spectrum in VASP, 4 runs (98 atoms): 1,024 to 1,294 s each on 16 vCPUs (AMD EPYC)."]}